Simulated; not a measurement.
{"formula": "BaSiTeO6", "space_group": "P312", "property": "electric field gradients and quadrupole couplings", "method": {"name": "r²SCAN", "program": "dft", "known_error": "In our tests on 74 crystals, 83 quadrupole couplings of various elements lay typically 10% from the measured ones, and within 25% four times in five, though small ones can be far off."}, "notes": ["The gradients are for atoms at rest. Vzz is the tensor's principal value of largest size. A coupling is the size of eQVzz/h, for the isotope's tabulated quadrupole moment Q (Stone, IAEA, INDC(NDS)-0833, 2021).", "Spin–orbit coupling is left out, which can move the gradients at and beside Te. In our tests it moved some heavy elements' by next to nothing, and Bi's in Bi₂Se₃ by over half.", "The remaining notes are on the crystal's structure and ground state.", "The gap in r²SCAN is typically 20 to 30% too narrow, by our tests."], "structure": {"cell": {"a": 4.98, "c": 5.849}, "sites": [["Ba", "1a", 0, 0, 0], ["Si", "1d", "1/3", "2/3", 0.5], ["Te", "1f", "2/3", "1/3", 0.5], ["O", "6l", 0.0185, 0.3964, 0.6794]], "relaxed_in": "r²SCAN", "starting_structure": "a calculated one, made by putting other elements into a structure from the Materials Project or the Crystallography Open Database and relaxing it with the learned potential PET-OMat"}, "values": {"sites": {"Ba": {"Vzz_1e21_V_per_m2": -18.3, "asymmetry": 0.0, "isotope": "137Ba", "quadrupole_coupling_size_MHz": 104, "highest_NQR_line_MHz": 52.1}, "Si": {"Vzz_1e21_V_per_m2": 0.039, "asymmetry": 0.0}, "Te": {"Vzz_1e21_V_per_m2": 2.93, "asymmetry": 0.0}, "O": {"Vzz_1e21_V_per_m2": 10.1, "asymmetry": 0.62, "Vzz_axis": "at 57° to its shortest bond (to Si)", "isotope": "17O", "quadrupole_coupling_size_MHz": 6.26, "highest_NQR_line_MHz": 1.76}}}, "ground_state": {"method": "r²SCAN", "program": "dft", "energy_above_hull_meV_per_atom": 18, "magnetic_order": "none"}, "notes_on_the_results": {"notes": ["By Löwdin's projections, O's p orbital along the axis of Vzz holds 1.50 electrons, and the two across it 1.78 each on average. These counts move charge from anions to cations, so they compare only between sites with like neighbours, and to about 0.03 electron. In our tests such counts followed large changes of a gradient, but not always those of about 10%."]}, "run_times": {"this_property": ["r²SCAN single point with electric field gradients (9 atoms, 448 k-points): 10 s on 4 vCPUs (AMD EPYC).", "r²SCAN single point (9 atoms, 448 k-points): 13 s on 4 vCPUs (AMD EPYC).", "Together these used 92 vCPU-seconds."]}}